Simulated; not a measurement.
{"formula": "La5As4Te", "space_group": "C2/m", "property": "relaxed structure and formation energy", "method": {"name": "r²SCAN+rVV10", "program": "dft"}, "notes": ["A learned potential took the relaxation's first steps, and DFT finished it. No distortion of lower symmetry was looked for, except any that an order of spins or orbitals brings, so the crystal may be unstable against one.", "The values with spin–orbit coupling rest on a further run, with no atom moved. All the others leave it out.", "The hull is built from a list of measured and predicted phases of these elements, in the same method. Most of those were relaxed by a learned potential and then loosely by DFT, which in a few left the potential's cell as it was.", "The states at the Fermi level are averaged over about 0.1 eV.", "A label such as La1 counts that element's sites, in the structure's order.", "The formation energy is relative to double hcp La, grey As and trigonal Te."], "structure": {"cell": {"a": 14.628, "b": 4.395, "c": 10.812, "beta": 119.63}, "sites": [["La", "2a", 0, 0, 0], ["La", "4i", 0.2052, 0, 0.8121], ["La", "4i", 0.3923, 0, 0.6093], ["As", "4i", 0.2031, 0, 0.2983], ["As", "4i", 0.4026, 0, 0.1031], ["Te", "2c", 0, 0, 0.5]], "relaxed_in": "r²SCAN+rVV10", "before_relaxation": {"source": "a guess, made by putting other elements into another crystal's structure, and relaxing or resizing it with learned potentials", "space_group": "C2/m", "cell": {"a": 14.676, "b": 4.396, "c": 10.845, "beta": 119.71}, "sites": [["La", "2a", 0, 0, 0], ["La", "4i", 0.2054, 0, 0.8121], ["La", "4i", 0.3925, 0, 0.61], ["As", "4i", 0.2033, 0, 0.2981], ["As", "4i", 0.4029, 0, 0.103], ["Te", "2c", 0, 0, 0.5]]}}, "values": {"formation_energy_eV_per_atom": -1.876, "energy_above_hull_meV_per_atom": 0, "cohesive_energy_eV_per_atom": 5.47, "band_gap_eV": 0.0, "states_at_fermi_level_per_eV_per_atom": 0.25, "unenhanced_sommerfeld_coefficient_mJ_per_K2_per_mol_of_atoms": 0.58, "density_g_per_cm3": 6.17, "volume_Å3_per_atom": 30.21, "magnetic_order": "none", "formation_energy_with_spin_orbit_eV_per_atom": -1.877, "band_gap_with_spin_orbit_eV": 0.0, "states_at_fermi_level_with_spin_orbit_per_eV_per_atom": 0.25, "dimensions_of_bonding": 3, "is_polar": false, "nearest_neighbours_Å": {"La–As": 3.02, "La–Te": 3.22}, "neighbours": {"La1": "6 As (4 at 3.11 and 2 at 3.12 Å) [LaAs₆ octahedron]", "La2": "5 As (1 at 3.04 and 4 at 3.10 Å) and 1 Te at 3.22 Å [LaAs₅Te octahedron]", "La3": "4 As (2 at 3.02, 1 at 3.07 and 1 at 3.13 Å) and 2 Te at 3.25 Å [LaAs₄Te₂ octahedron, angles 85 to 93°]", "As1": "6 La at 3.02 to 3.13 Å", "As2": "6 La at 3.04 to 3.11 Å", "Te": "6 La (2 at 3.22 and 4 at 3.25 Å)"}, "lowest_mixture_of_other_formulas": [{"formula": "La6As5Te", "space_group": "C2/m", "share_of_atoms": 0.8, "formation_energy_eV_per_atom": -1.87, "structure_is_from": "Alexandria"}, {"formula": "La3As2Te", "space_group": "P-3m1", "share_of_atoms": 0.2, "formation_energy_eV_per_atom": -1.896, "structure_is_from": "OQMD"}], "energy_above_that_mixture_meV_per_atom": 0}, "notes_on_the_results": {"notes": ["Through its 6 As, La1 shares edges with 12 La, and corners with 6 La (La–As–La 175 to 177°). Through its 5 As and 1 Te, La2 shares edges with 12 La, and corners with 6 La (La–As/Te–La 177 to 180°). Through its 4 As and 2 Te, La3 shares edges with 12 La, and corners with 6 La (La–As/Te–La 175 to 180°).", "Another structure of this formula, one from Alexandria in space group Immm, lies 10 meV per atom above the crystal.", "The relaxed crystal is itself among the listed phases, one built by analogy with a form of Th₅As₄Te.", "No lower state came from starting with parallel spins."], "on_the_method": {"known_error": "On compounds with a large volume per atom in our tests, it missed measured formation enthalpies by 0.06 eV per atom and volumes by 1.7% on average. Its competing phases and elements may have used any of our builds. Put on one zero, their energies agreed within 0.13 meV per atom in nine of ten, but about one magnetic run in fifty ended in another state."}}, "run_times": {"relaxation_and_ground_state": ["The learned potential PET-MAD, first guess at the structure, which DFT may not use (10 atoms): 11 s on 4 vCPUs (AMD EPYC).", "r²SCAN+rVV10 single point, 2 runs (10 atoms): 17 s (36 k-points, spin-polarised) and 17 s (108 k-points, light settings) on 4 vCPUs (AMD EPYC).", "r²SCAN+rVV10 single point, 3 runs (10 atoms): from 12 s to 15 s (both of those: 108 k-points, spin-polarised, light settings) on 16 vCPUs (AMD EPYC), summing to 40 s.", "r²SCAN+rVV10 relaxation (10 atoms, 144 k-points, 4 steps): 15 s on 16 vCPUs (AMD EPYC).", "r²SCAN+rVV10 single point with band energies (10 atoms, 144 k-points, bands at 232 k-points): 24 s on 16 vCPUs (AMD EPYC).", "r²SCAN+rVV10 single point with density of states (10 atoms, 81 k-points, 648-point k-mesh for the density of states): 14 s on 16 vCPUs (AMD EPYC).", "r²SCAN+rVV10+SOC single point with density of states (10 atoms, 81 k-points, 648-point k-mesh for the density of states): 61 s on 16 vCPUs (AMD EPYC).", "Together these used 44 vCPU-minutes."]}}